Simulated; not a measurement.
{"step": "SiH3CH3* → CH3* + SiH3*", "face": "NiSi₂(111)", "about": "Part of a network of reactions for the thermal atomic layer deposition of NiSi2 on itself. The slab was cut from the crystal at rev-vdW-DF2's lattice (a = 5.437 Å), and is 10.9 Å thick, with its lowest 50% of atoms held and Si outermost. In rev-vdW-DF2 it had the lowest surface energy of 18 endings of 9 low-index faces that aren't polar, each in its smallest cell, at chemical potentials midway between those of the film's equilibria with its two neighbouring solids. In rev-vdW-DF2's tests of this slab with Cl, CO and an adatom, a finer k-mesh than the energies' moved an energy of adsorption by up to 0.02 eV (2.5%), a wider cell (where the site was the same) by 0.009 eV (1.1%), and more held layers by 0.01 eV (1.2%), where the percentages are of those energies' mean size.", "method": "Plane-wave PAW DFT in our DFT code. rev-vdW-DF2 made the structures and vibrations, from starts that learned potentials proposed, and r²SCAN+rVV10, optB88-vdW and RPBE are single points on those structures. optB88-vdW is close kin to rev-vdW-DF2, so their agreement shows little, and RPBE has no dispersion, so it binds large fragments too weakly. A star marks what is adsorbed. Each fragment is alone in its cell on a clean face, where a film that grows is crowded and rough. Energies are electronic, with no zero-point energy unless they say so. The slab is Ni36Si72, with its lowest 54 atoms held, in a cell of 1.15 nm² by 30 Å, with a dipole correction. Its k-mesh is 2×2 shifted for structures and 3×3 shifted for energies, which are extrapolated from a Gaussian smearing of 0.2 eV. Each energy had a search for lower electronic states. rev-vdW-DF2's also tested for a magnet, and the other methods have spin only where it found one. Wavenumbers are with the slab held still, so by the reduced mass the stretch of a bond to one of its atoms is too low, by up to about half where that atom is much the lighter. Reactants and products are each at their lowest found, and apart, from runs that aren't among those timed here. For a metal complex that any cycle doses, a whole silane, H2, O2, O3 and N2O, that is only among the forms in which it lands from the gas. Free molecules and solids were relaxed in rev-vdW-DF2 too, in cells and meshes of their own, and each method has one cutoff for them and the slab. Atoms count as bonded within 1.22 times the sum of their covalent radii plus 0.1 Å, and hollows of different stacking aren't told apart.", "search": "The learned potential PET-MAD began 18 scans and 40 guesses with the bonds half made, and refined the lowest, which it also tried at 24 other places. Another learned potential climbed from 32 copies of the lowest tops. DFT tried 2 of the lowest paths, and a lower one may exist. Moves between sites and conformers are taken to be faster than the step. One calculator jumped between all these structures, which is the likely cause of any warning on its trajectory's energy.", "known_errors": ["Against 15 barriers of small molecules on Ru, Rh, Ir and NiAl, derived from measurements (three are those of functionals that match molecular beams, one of them RPBE), the mean absolute error was 0.41 eV (46% of the mean size) in rev-vdW-DF2, 0.50 (55%) in r²SCAN+rVV10, 0.35 (39%) in optB88-vdW and 0.16 (18%) in RPBE. On average rev-vdW-DF2 put the 7 from the gas 0.56 eV (77%) too low, the 5 splittings on the surface 0.29 eV (31%) too low and the 3 recombinations 0.28 eV (22%) too high. In rev-vdW-DF2, 29 differences between them of over 0.2 eV (0.87 on average) were 58% off, and 86% had the right sign. So rev-vdW-DF2 missed our pass mark (0.2 eV and 25%, with differences under 50% off and 85% right in sign). RPBE met it. Trends between faces are barely tested. No measured case had a halogen, a precursor or a large ligand, or was on Mo or a silicide.", "A random 162 steps were searched again on PET-MAD alone, about three times as hard and from another seed. In rev-vdW-DF2 its top was over 0.1 eV lower (about 14% of a typical barrier) in 24, and that much higher in 11. Only 10 of the lower ones were converged saddles that lead to the products, and those were at most 0.5 eV lower.", "As a test of the program alone, VASP made r²SCAN+rVV10 single points on the same structures for 1099 steps of smaller fragments without spin. Its barriers differed from our DFT code's by a mean 0.004 eV (0.6% of their mean size), and by at most 0.03."], "outcome": "The top is a saddle that was converged on DFT's forces, with a negative curvature along its mode. DFT relaxations from its two sides gave the structures before and after it. Those could stop at 0.05 eV/Å, so either may be a shelf and no true minimum.", "top_above_the_reactants_eV": {"rev-vdW-DF2": 1.59, "r²SCAN+rVV10": 1.58, "optB88-vdW": 1.68, "RPBE": 1.82, "range": "0.24 eV, 14% of their mean size (0.10 eV without RPBE)"}, "top_above_the_free_molecule_eV": {"rev-vdW-DF2": 1.31, "r²SCAN+rVV10": 1.3, "optB88-vdW": 1.33, "RPBE": 1.96, "range": "0.66 eV, 45% of their mean size (0.03 eV without RPBE)", "signs": "agree"}, "reaction_energy_eV": {"rev-vdW-DF2": -0.86, "r²SCAN+rVV10": -1.09, "optB88-vdW": -0.84, "RPBE": -0.67, "range": "0.42 eV, 49% of their mean size (0.25 eV without RPBE)", "signs": "agree"}, "rates": {"about": "By transition-state theory, at kT/h over the highest in free energy of the top and the two sides, with no tunnelling, diffusion or count of equivalent paths. Where two fragments meet, a constant is per site, and is to be multiplied by both coverages. The adsorbate's atoms vibrate harmonically on a rigid slab, with imaginary modes and those under 50 cm⁻¹ raised to that, which understates the entropy of what is loosely bound.", "°C": [200, 300, 400], "forward": {"rev-vdW-DF2_zero_point_change_to_the_top_eV": -0.05, "rev-vdW-DF2_prefactor_over_the_top_at_300_°C_per_s": "3.0e+11", "log10_rate_constant_per_s": {"rev-vdW-DF2": [-5.0, -2.1, 0.0], "r²SCAN+rVV10": [-4.8, -2.0, 0.1], "optB88-vdW": [-5.9, -2.8, -0.7], "RPBE": [-7.4, -4.1, -1.8], "range": [2.6, 2.1, 1.9], "range_without_RPBE": [1.1, 0.8, 0.8]}}, "backward": {"rev-vdW-DF2_zero_point_change_to_the_top_eV": -0.03, "rev-vdW-DF2_prefactor_over_the_top_at_300_°C_per_s": "2.8e+12", "log10_rate_constant_per_s": {"rev-vdW-DF2": [-13.4, -8.9, -5.7], "r²SCAN+rVV10": [-15.8, -10.8, -7.3], "optB88-vdW": [-14.1, -9.4, -6.2], "RPBE": [-13.8, -9.2, -6.0], "range": [2.4, 1.9, 1.6], "range_without_RPBE": [2.4, 1.9, 1.6]}}, "from_the_gas": {"about": "Of an ideal gas that is trapped at every collision, and then either leaves or takes this step, on 15 sites a nm².", "collisions_per_site_and_s_at_10_Pa": [12000.0, 11000.0, 10000.0], "log10_chance_per_collision": {"rev-vdW-DF2": [-17.3, -14.7, -12.9], "r²SCAN+rVV10": [-17.1, -14.6, -12.8], "optB88-vdW": [-17.5, -14.9, -13.0], "RPBE": [-24.2, -20.4, -17.7], "range": [7.1, 5.8, 4.9], "range_without_RPBE": [0.4, 0.3, 0.2]}}}, "in_rev-vdW-DF2": {"apart": {"SiH3CH3*": "no bond to the slab", "CH3*": "C to 1 Si", "SiH3*": "Si to 1 Si"}, "along_the_path": {"before": {"eV_against_the_top_on_the_structures_mesh": -1.55, "parting_C1–Si5_Å": 1.88, "bonded": "no bond to the slab"}, "top": {"eV_against_the_top_on_the_structures_mesh": 0.0, "parting_C1–Si5_Å": 2.27, "bonded": "C to 1 Si"}, "after": {"eV_against_the_top_on_the_structures_mesh": -2.37, "parting_C1–Si5_Å": 4.18, "bonded": "C to 1 Si; Si to 1 Si"}}, "at_the_top": {"bonds_to_the_slab_Å": {"C1–Si(s)": [2.15]}, "own_bonds_Å": {"C1–H2": 1.1, "C1–H3": 1.09, "C1–H4": 1.1, "C1–Si5": 2.27, "Si5–H6": 1.49, "Si5–H7": 1.5, "Si5–H8": 1.49}, "bader_charge_e": -0.08, "bader_charges_e": {"C1": -0.68, "H2": 0.09, "H3": 0.07, "H4": 0.08, "Si5": 2.28, "H6": -0.64, "H7": -0.65, "H8": -0.64}, "work_function_eV": {"clean": 4.74, "with_it": 4.31}, "largest_move_of_a_slab_atom_Å": 0.13, "wavenumbers_cm-1": "525i 50 58 146 162 230 279 308 462 538 682 802 875 897 951 982 1212 1356 2108 2122 2167 2869 3053 3101", "structure_Å": "C1 0.00 0.00 1.93; H2 -1.01 -0.09 1.52; H3 0.12 0.69 2.77; H4 0.80 -0.73 1.75; Si5 -0.74 -1.92 2.89; H6 0.05 -3.16 2.67; H7 -0.27 -1.36 4.19; H8 -2.22 -2.07 3.02; Si(s) 0.46 0.84 0.01"}}, "notes": ["SiH3CH3* is taken as it lands from the gas, with no full bond from its Si to the slab. A form with one may be much lower, and may be the one in which it lands on another face.", "In RPBE the reactant lies above the free molecule at this structure, so that method's rates here mean little."], "run_times": ["a search for a fragment's poses with the learned potential PET-MAD (116 atoms): 370 s on 16 vCPUs (AMD EPYC).", "a search for a step's saddles with the learned potential PET-MAD (116 atoms): 2,774 s on 16 vCPUs (AMD EPYC).", "rev-vdW-DF2 search for a saddle and its ends in our DFT code, with the learned potential PET-MAD choosing the steps (116 atoms): 1,011 s on 16 vCPUs (AMD EPYC).", "rev-vdW-DF2 relaxation of a slab in our DFT code (108 atoms): 33 s on 16 vCPUs (AMD EPYC).", "rev-vdW-DF2 single point on a slab in our DFT code, with a search for lower electronic states, 3 runs (108 to 116 atoms): 26 to 563 s each on 16 vCPUs (AMD EPYC, Intel Xeon).", "r²SCAN+rVV10 single point on a slab in our DFT code, with a search for lower electronic states, 2 runs (108 to 116 atoms): 154 to 171 s each on 16 vCPUs (AMD EPYC).", "optB88-vdW single point on a slab in our DFT code, with a search for lower electronic states, 2 runs (108 to 116 atoms): 47 to 65 s each on 16 vCPUs (AMD EPYC).", "RPBE single point on a slab in our DFT code, with a search for lower electronic states, 2 runs (108 to 116 atoms): 34 to 81 s each on 16 vCPUs (AMD EPYC).", "searches for saddles and their ends with a learned potential, and not DFT (116 atoms): 27 s on one shared H100.", "rev-vdW-DF2 force constants of an adsorbate by finite differences in our DFT code, 2 runs (116 atoms): 323 to 575 s each on 16 vCPUs (AMD EPYC)."]}